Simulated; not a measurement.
{"formula": "Dy2O3", "space_group": "Ia-3", "property": "point defect", "of": {"defect": "Hf on Dy's site", "site": ["Dy", "24d", 0.2825, 0, 0.25]}, "method": {"name": "HSE06 supercell at one k-point, with the atoms relaxed from where r²SCAN left them after a search in PBEsol, and corrected for its size, with r²SCAN's changes of energy in a larger supercell of 160 atoms", "program": "VASP 6.6.1, with our DFT code for the band gap and the permittivities, and pydefect 0.10.1 for the correction", "known_error": "Twenty donors' levels were 0.13 eV from measured ones on average, but the eight deeper than 0.1 eV were 0.3 off and the worst 1.2; those tests had no larger supercell and no relaxation in the hybrid."}, "notes": ["Where Hf has a partly filled d or f shell, its levels are less sure, since its starting structures and spins are r²SCAN's, and a hybrid too can misplace such a shell.", "Only the nearest neighbours are listed, so longer bonds may be left out. An element's sites are numbered in the order in which the structure lists them.", "The remaining notes are on the crystal's structure and ground state.", "Dy is calculated as trivalent, with its 4f electrons held in the core, so their moment and levels are left out. Its PAW file is pslibrary's, regenerated with an added f projector that was set by agreement with VASP.", "The gap in r²SCAN is usually too narrow, but the 4f levels that are left out, above all Pr's and Tb's, can really lie inside a wide gap, and make the real one narrower still."], "caution": "Some of these results are doubtful; see the notes after them.", "structure": {"cell": {"a": 10.598}, "sites": [["Dy", "8a", 0, 0, 0], ["Dy", "24d", 0.2825, 0, 0.25], ["O", "48e", 0.0986, 0.141, 0.6295]], "relaxed_in": "r²SCAN", "starting_structure": "a calculated one from the Materials Project"}, "values": {"host_band_gap_eV": 5.48, "stable_charges": null, "transition_levels": [{"charges": "+1/-1", "above_valence_band_eV": null, "below_conduction_band_eV": null}]}, "ground_state": {"method": "r²SCAN", "program": "our DFT code", "energy_above_hull_meV_per_atom": 0, "magnetic_order_without_4f_moments": "none"}, "notes_on_the_results": {"notes": ["Charges from +1 to −1 were calculated, in a supercell of 80 atoms whose images lie 10.6 Å apart. There, at one mean-value k-point, away from Γ, VASP relaxed 20 defect structures with PBEsol, and then, with r²SCAN, the best at each charge that the defect held. A relaxation stops, often at its first step in the second functional, once it is predicted to gain under 4 meV more in the first or 8 meV in the second, and that gain is counted. One that runs out of steps may have up to 50 meV left. The size correction (after Kumagai and Oba) uses a static permittivity of 12.8. Each of two sites of Dy had its own search through the charges. The numbers here are for the site Dy2, on which the defect costs least in PBEsol at a charge of +1.", "VASP then relaxed the perfect cell and three of the defect's structures in HSE06, on the same lattice. The perfect cell's atoms moved by up to 0.01 Å, which gained 0.01 eV, and the defect's structures were given the same moves beforehand. The valence-band top is the perfect cell's highest level, moved by r²SCAN's step from its k-point to the true top, and the gap of 5.5 eV is HSE06's by our DFT code. The 4f electrons of Dy are held in the core, so any band edge, level or trapping that they would bring is left out.", "With r²SCAN, VASP also relaxed the states that are stable or nearly so in a larger supercell, of 160 atoms whose images lie 15.0 Å apart, and corrected them likewise. That changed their energies by 0.00 eV at +1 and +0.04 eV at −1. HSE06 wasn't run in that cell, and its energies at those charges are given the same changes.", "As the Fermi level rises through the gap, the defect's charge seems to go from +1 to −1. (+1/−1) isn't settled: at a charge of 0, the search for a trapped electron found only one that has at most a quarter of its orbital on any one atom, and whose depth this method can't give. Such a carrier can still be a small polaron that one atom shares with its neighbours. By r²SCAN or r²SCAN+rVV10, with the self-interaction taken out, most that we examined had over two thirds of their orbital on seven atoms. Whatever that state's energy, the charges +1 and −1 cross 5.30 eV above the valence-band top and 0.18 eV below the conduction-band bottom, so the donor level is at least that deep. The charge of −1 may not be stable at all, since the state at a charge of 0 may lie lower.", "Counting from the valence-band top, the study from r²SCAN's energies, in the same gap, has (+1/−1) unsettled at 5.28 eV. Not all of that study's levels are settled.", "At a charge of +1, it has 6 O at 2.09 to 2.18 Å, where Dy had 6 O at 2.25 to 2.33 Å. At a charge of −1, it has 5 O at 2.07 to 2.33 Å, where Dy had 6 O at 2.25 to 2.33 Å, and lies 0.4 Å off the site.", "The defect's own relaxation in HSE06 gained 0.01 eV at +1 and 0.02 eV at −1.", "The levels on the other site are only for information, and are from r²SCAN's energies in the first supercell, counted from HSE06's valence-band top. On Dy1 it costs as much in mid-gap, and has (+1/−1) unsettled at 5.31 eV. So a lower state on another site may have been missed.", "These further numbers aren't settled. A state at a charge of 0 isn't counted, since a carrier is held only weakly or loosely, and a distortion that wasn't calculated might trap it. If it is counted, then by HSE06's own states, at +1, 0 and −1, (+1/0) lies 0.19 eV below the conduction-band bottom, and (0/−1) lies 0.18 eV below the conduction-band bottom.", "HSE06 often makes so wide a gap too narrow, by a few tenths of an eV or, in the widest, by over 2 eV, so levels may lie further from one edge or both than is given, and one just inside the true gap may be missed.", "The remaining notes are on the crystal's structure and ground state.", "Only estimates put some other structures of this formula higher, so one may still be lower. They rest partly on a stored DFT result in VASP's r²SCAN+rVV10, shifted by a fit to the scale of our DFT code's r²SCAN, and partly on a structure that a learned potential relaxed, and DFT didn't."]}, "run_times": {"this_property": ["Our DFT code, r²SCAN single point (40 atoms, 3×3×3 k-mesh): 10 s on 4 vCPUs (AMD EPYC).", "Our DFT code, HSE06 single point with band energies (40 atoms, 2×2×2 k-mesh, bands at 2 k-points): 2.6 min on 16 vCPUs (AMD EPYC).", "Our DFT code, r²SCAN single point with band energies (40 atoms, 32 k-points, bands at 4 k-points): 18 s on 4 vCPUs (AMD EPYC).", "Our DFT code, r²SCAN DFPT Γ-point phonons, permittivity and Born charges with their ground state (40 atoms, 3×3×3 k-mesh): 9.3 min on 16 vCPUs (AMD EPYC).", "pydefect, finite-size charge corrections, 37 runs: 2 to 5 s each on 4 vCPUs (AMD EPYC), summing to 98 s.", "Its runs, timed or not, include those on the perfect crystal, and the semilocal search for the defect's structures."]}}